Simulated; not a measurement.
{"formula": "Li5Cu3O6", "space_group": "P1", "property": "band gap", "method": {"name": "HSE06, without phonons or spin–orbit coupling", "program": "dft", "known_error": "In our tests on nine magnetic oxides of copper, HSE06's gap was always wider than the measured one, by 1.4 eV on average."}, "notes": ["Whether the gap is direct is judged in the zone of the magnetic cell, which is twice as large as the crystal's primitive cell and folds its bands.", "HSE06 can hold up moments and open a false gap in a compound of more than divalent copper that is really a metal.", "The remaining notes are on the crystal's structure and ground state.", "r²SCAN can choose the wrong magnetic order, or give one to a crystal that really has none."], "values": {"band_gap_eV": 1.81, "gap_type": "indirect", "least_direct_gap_eV": 2.0, "sizes_of_the_largest_moments_within_atomic_spheres_μB": {"Cu": 0.71, "O": 0.14}}, "structure": {"cell": {"a": 4.703, "b": 5.221, "c": 6.49, "alpha": 66.99, "beta": 79.66, "gamma": 83.37}, "sites": [["Li", "1a", 0, 0, 0], ["Li", "1a", 0.135, 0.4532, 0.6877], ["Li", "1a", 0.4536, 0.0607, 0.0826], ["Li", "1a", 0.6328, 0.3314, 0.6754], ["Li", "1a", 0.7885, 0.755, 0.3844], ["Cu", "1a", 0.2133, 0.0406, 0.535], ["Cu", "1a", 0.5641, 0.7219, 0.8588], ["Cu", "1a", 0.8853, 0.3804, 0.1964], ["O", "1a", 0.0783, 0.038, 0.271], ["O", "1a", 0.3415, 0.0754, 0.7926], ["O", "1a", 0.4416, 0.6996, 0.6055], ["O", "1a", 0.7165, 0.7359, 0.1075], ["O", "1a", 0.7765, 0.3573, 0.9416], ["O", "1a", 0.9698, 0.3805, 0.4627]], "relaxed_in": "r²SCAN", "starting_structure": "a calculated one from the Materials Project"}, "ground_state": {"method": "r²SCAN", "program": "dft", "energy_above_hull_meV_per_atom": 19, "band_gap_eV": 0.39, "magnetic_order": "antiferromagnetic"}, "run_times": {"this_property": ["HSE06 single point with band energies (28 atoms, 30 k-points, bands at 11 k-points, spin-polarised): 1.7 min on 16 vCPUs (Intel Xeon)."]}}